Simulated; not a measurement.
{"formula": "InAsF6", "space_group": "R-3", "property": "doping limits", "method": {"name": "r²SCAN supercells of the charged native defects, at one k-point, corrected for their size, and set against HSE06's band edges", "program": "VASP 6.6.1, with our DFT code for the band edges and the permittivity, and pydefect 0.10.1 for the correction", "known_error": "Where two crystals' limits differed by 0.75 eV or more, the one with the lower value had reached the higher measured carrier density in 26 of 26 p-type pairs, mostly against three oxides, and 36 of 47 n-type ones, and in wide gaps the limits can be too hopeful by 0.7 eV or more."}, "notes": ["The limits are from vacancies of In, As and F; the vacancy of a whole AsF₆ ion; interstitial In, As and F; the antisites F on As, F on In, As on F, As on In, In on F and In on As. Net charges are in brackets, with any spin. With its electrons paired, each is taken at its usual charges, or, if it has none, at growing charges of both signs, up to one that is too great for it, and beyond 4 only as far as its ions' full charges lead. Unpaired electrons are tried where one of those states has a level for them. A listed state needn't be the defect's stable one anywhere in the gap, and at a high charge may include carriers that the host traps beside it. No molecular ion was calculated as an interstitial. The supercell has 64 atoms, and its images lie 10.0 Å apart. There, at one mean-value k-point, away from Γ, VASP relaxed 64 defect structures with PBEsol, and then, with r²SCAN, each defect's best at each charge that it held. A relaxation stops, often at its first step in the second functional, once it is predicted to gain under 4 meV more in the first or 8 meV in the second, and that gain is counted. One that runs out of steps may have up to 50 meV left. The size correction (after Kumagai and Oba) uses a static permittivity of 14 to 29 by axis.", "A limit is the Fermi level at which the first of these native defects costs nothing, and says nothing of whether a dopant dissolves or is shallow. The growth may be as rich in F as the element is at 0 K, and isn't limited by the hot gas.", "The remaining notes are on the crystal's structure and ground state.", "The gap of a halide in r²SCAN is typically 25 to 35% too narrow, by our tests."], "structure": {"cell": {"a": 7.447, "c": 7.561}, "sites": [["In", "3a", 0, 0, 0], ["As", "3b", 0, 0, 0.5], ["F", "18f", 0.0593, 0.2128, 0.6344]], "relaxed_in": "r²SCAN", "starting_structure": "a calculated one from the Materials Project"}, "values": {"host_band_gap_eV": 4.78, "p_type_limit_above_valence_band_eV": null, "n_type_limit_below_conduction_band_eV": null, "growth_for_these_limits": "the best for each doping", "are_only_lower_bounds": true}, "ground_state": {"method": "r²SCAN", "program": "our DFT code", "energy_above_hull_meV_per_atom": 279, "magnetic_order": "none"}, "notes_on_the_results": {"notes": ["Aligned by the mean electrostatic potential, HSE06's valence-band top lies 0.35 eV below r²SCAN's, and its conduction-band bottom 0.50 eV above r²SCAN's, whose gap is 3.94 eV with the supercell's settings. HSE06 can make a gap this wide too narrow, and both limits too hopeful. In our tests the limits were up to 0.7 eV too hopeful in main-group oxides and nitrides, and the gaps fell shortest in salts, while those of titanates and a tantalate were about right. The chemical potentials are bounded by the crystal's competing phases, calculated in our DFT code with r²SCAN at 0 K. Any lower form of its own formula is ignored. These energies put the crystal 279 meV per atom above its competing phases of other formulas, so it is taken as level with them, which narrows the chemical potentials' range or fixes them. No growth is in equilibrium with so unstable a crystal. Its own atoms' chemical potentials are on average 0.28 eV higher than those that are used, and one element's may be many times that, which could shift a limit either way.", "p-type limit: not settled, since the whole cell rearranged around the AsF₆ vacancy (3+), interstitial F (+), interstitial As (5+), F on As (2+), F on As (4+), F on In (2+), As on F (4+), As on In (2+) and In on F (4+), which might pin first. The structures that did settle put it at 0.21 eV or more, counted from the valence-band top into the gap. With the Fermi level at that value, interstitial In (3+) costs nothing. This is with chemical potentials, counted from the elements at 0 K, of −4.75 eV for In, −2.62 eV for As and −2.15 eV for F, in equilibrium with solid AsF₃ from the Materials Project, solid InF₃ from the Materials Project and solid As₂F₈ (structure by analogy). The limit depends on how stable solid As₂F₈ really is, for which only a predicted structure was used.", "In that growth, with the Fermi level at the valence-band top, the formation energies, in the order in which the donors would pin it, are −0.62 eV for interstitial In (3+), −0.10 eV for interstitial As (3+), 0.40 eV for the F vacancy (+), 1.47 eV for interstitial In (2+, spin 1/2), 1.76 eV for In on F (2+), 3.19 eV for interstitial In (+) and 4.04 eV for In on F (+, spin 1/2). For interstitial As (2+), a lower form of interstitial In (+) and As on F (2+) there is only a rough estimate from PBEsol, by which each would pin the Fermi level later. Interstitial In (3+) has 5 F at 2.16 to 2.33 Å, and one In atom has moved 1.2 Å away from it.", "n-type limit: not settled, since a calculation gave no energy for the F vacancy (−) and the whole cell rearranged around the As vacancy (3−), the In vacancy (3−), F on As (2−), F on As (4−), F on In (4−) and F on In (−), which might pin first. The structures that did settle put it at 2.71 eV or more, counted from the conduction-band bottom into the gap. With the Fermi level at that value, In on As (2−) and F on In (2−) cost nothing. This is with chemical potentials, counted from the elements at 0 K, of −3.64 eV for In, −1.50 eV for As and −2.53 eV for F, in equilibrium with solid AsF₃ from the Materials Project and solid InF₃ from the Materials Project.", "In that growth, with the Fermi level at the conduction-band bottom, the formation energies, in the order in which the acceptors would pin it, are −5.43 eV for In on As (2−), −5.43 eV for F on In (2−), −2.17 eV for In on As (−, spin 1/2), −1.55 eV for interstitial F (−), −5.04 eV for As on F (4−), −0.78 eV for As on F (2−) and 1.10 eV for As on F (−, spin 1/2). For a lower form of As on F (4−), As on F (3−), In on F (2−) and In on F (4−) there is only a rough estimate from PBEsol, by which each would pin the Fermi level later. In on As (2−) has 6 F at 2.09 Å, where As had 6 F at 1.74 Å.", "In on F (3+) is left out, since it doesn't hold that charge here, and takes electrons from the valence band or from distant atoms. F on In (4+) is left out, since it gave no energy, so a limit may in truth lie deeper in the gap. Whether a defect holds a charge was tested only in PBEsol or r²SCAN, so a state that is left out might be held with the Fermi level between r²SCAN's band edge and HSE06's. One of the runs for each of F on In (2+) and F on In (4−) gave no usable energy, so a cheaper form may have been missed."]}, "run_times": {"this_property": ["Our DFT code, r²SCAN single point, 2 runs (8 atoms): 5 s (81 k-points) and 8 s (320 k-points) on 4 vCPUs (AMD EPYC).", "Our DFT code, HSE06 single point with band energies (8 atoms, 54 k-points, bands at 2 k-points): 19 s on 16 vCPUs (AMD EPYC).", "Our DFT code, r²SCAN single point with band energies (8 atoms, 160 k-points, bands at 4 k-points): 5 s on 4 vCPUs (AMD EPYC).", "Our DFT code, r²SCAN DFPT Γ-point phonons, permittivity and Born charges with their ground state (8 atoms, 81 k-points, further k-points of its own for the field's response): 23 s on 16 vCPUs (AMD EPYC).", "pydefect, finite-size charge corrections, 75 runs: 2 to 3 s each on 4 vCPUs (AMD EPYC), summing to 2.8 min.", "Our DFT code, r²SCAN DFPT permittivity and Born charges with their ground state (8 atoms, 81 k-points, further k-points of its own for the field's response): 8 s on 16 vCPUs (AMD EPYC).", "Our DFT code, RPA@r²SCAN dielectric matrix at one q-point with its ground state (8 atoms, 4 k-points, 1,087 empty bands, 150 eV screening cutoff): 7 s on 16 vCPUs (AMD EPYC).", "Our DFT code, DD-RSH-CAM single point (8 atoms, 54 k-points): 19 s on 16 vCPUs (AMD EPYC).", "Our DFT code, DD-RSH-CAM's screened stand-in single point with band energies (8 atoms, 54 k-points, bands at 2 k-points): 24 s on 16 vCPUs (AMD EPYC).", "Its runs, timed or not, include those on the perfect crystal, and any on an element, but not those behind its hull of competing phases."]}}